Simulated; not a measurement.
{"material": "amorphous SiO₂/largely crystalline HfO₂ with an oxide layer of 50% Dy and 50% V", "family": "dipole layers between amorphous silica and largely crystalline hafnia", "design": {"dopant": "Dy", "codopant": "V", "share": 50}, "added_cations_1e14_per_cm2": {"Dy": 3.63, "V": 3.63}, "method": "Learned potentials made this structure. NEP89 quenched the two films, and PET-MAD relaxed them, and then, with every mass set to 25 u, melted the middle of the stack at 5000 K, held it at 3200 K for 4.5 ps, cooled it to 1400 K in 9 ps and then to 100 K, and relaxed it. r²SCAN in our DFT code at 500 eV (PAW, Γ point, dipole correction) then relaxed it for up to 12 steps, towards 0.12 eV/Å. Atoms tagged 0 stayed where the potentials put them, and those tagged 2 moved as one body. The undoped stacks' and crystalline oxides' values were calculated beforehand in our DFT code, with the same PAW files. A threshold shift is the vacuum step of a blank, which is the same stack with a layer of HfO₂, less this stack's. The learned potential is poor for open 4f shells, so it melted Y in place of Dy, and only the DFT relaxation tells the two apart. There Dy is trivalent, with its 4f electrons held in the core, so their levels are left out of the gap.", "check_against_measurements": "This method missed its check: for six elements, differences between mean shifts were 0.32 V off, where 0.25 was allowed and predicting no change gives 0.44. That supports a large change's direction, and not its size. The other quantities are unchecked. Measured with Dy alone, in other stacks: about −0.25 V from a 1 nm cap, of which an unknown share reached the interface (Van Elshocht et al., Journal of Vacuum Science and Technology B 27, 209, 2009). No measured shift was compared for V.", "limits": "There is no silicon channel, gate metal or fixed charge, and the layer was put at the interface by hand. The potentials have no explicit long-range electrostatics. PET-MAD's energies favour large dipoles more than r²SCAN's do, so it probably exaggerates differences between layers. The slab's free faces can set its gap. The melt's height is fixed by an assumed volume for each oxide, which the added thickness mostly repeats.", "note": "This is one small glass. Its step scatters from glass to glass by 0.6 to 1.2 V, depending on the layer, so only the mean of many is a prediction. A state's shares are as our DFT code divides it among the atoms, and another division would give other shares.", "caution": "Some of these results are doubtful; see the notes after them.", "zero_of_the_shifts": "The blank only adds HfO₂ to HfO₂, which should shift nothing, yet its vacuum step lies 0.26 ± 0.05 V from that of the stack with no layer, for an unknown cause. So the zero of these shifts is unsure by about that much, and those from the blank were mostly more negative than the measured ones.", "threshold_shift_of_all_cells_V": {"mean": -0.297, "standard_error": 0.083, "cells": 126, "mean_from_the_stack_with_no_layer": -0.037}, "r2SCAN": {"vacuum_step_hafnia_less_silica_eV": -0.826, "slab_gap_eV": 2.139, "highest_filled_state_shares": {"O": 0.94, "Si": 0.0, "Hf": 0.06, "Dy": 0.0, "V": 0.0}, "lowest_empty_state_shares": {"O": 0.25, "Si": 0.01, "Hf": 0.03, "Dy": 0.01, "V": 0.71}, "threshold_shift_V": -0.724, "largest_force_left_eV_per_angstrom": 0.112, "dopants": {"Dy": {"effective_coordination_number": 5.63, "oxygen_bond_angstrom": 2.273, "share_of_its_oxygens_on_Si": 0.43, "share_of_its_oxygens_on_Hf": 0.48}, "V": {"effective_coordination_number": 3.93, "oxygen_bond_angstrom": 1.722, "share_of_its_oxygens_on_Si": 0.18, "share_of_its_oxygens_on_Hf": 0.65}}, "Si_O_Si_bridges": 42, "oxygens_on_one_Si": 12, "O_O_bonds": 0}, "structure_from_the_learned_potentials": {"cell_angstrom": [10.5, 10.5, 30.0], "elements": "O O Si O O O O O O O Si O O O Si Si O O Si Si O O Si Si O O Si O Si Si O Si Si Si Si Si O Si Si O Si O Si O O O O O Si O O O O O O Si O O O O O O O Si O O Si O O O O O Hf O O Hf O O O O O Hf Hf Hf O Hf O O O O Hf O O O Hf O O Hf Hf O O O O O O O Hf O O O Hf Hf Hf O O O O O O O O Hf O O O Hf Hf Hf O Hf O Hf O O Hf O O O O Hf Hf Hf O O O O O O Dy V O O O O O O V Dy O O V Dy O O Dy V O O", "tags": "010111010010110100001001011111000111000000000101000011110111110111111000211212212211112222212211112211211212211121122121221121121222211211221221111111111111111111111111", "positions_angstrom": [[8.918, 8.432, 8.542], [3.401, 0.38, 12.616], [9.775, 1.052, 7.308], [8.026, 10.396, 10.249], [9.514, 8.438, 11.079], [5.599, 0.592, 11.211], [4.837, 8.443, 8.14], [10.202, 5.694, 13.662], [6.283, 1.078, 8.756], [0.777, 1.049, 6.721], [6.335, 8.207, 12.132], [5.702, 6.305, 5.711], [0.893, 10.288, 10.996], [4.871, 6.599, 10.124], [7.134, 6.383, 6.584], [0.051, 9.251, 12.003], [3.78, 4.45, 5.456], [2.109, 9.531, 5.596], [1.842, 8.138, 6.437], [5.511, 2.351, 8.11], [7.08, 9.109, 13.236], [2.535, 3.349, 7.41], [4.111, 5.93, 6.107], [8.039, 3.874, 10.636], [6.579, 3.515, 7.887], [0.862, 8.056, 12.768], [0.516, 1.215, 10.101], [4.327, 4.794, 11.884], [1.066, 6.498, 13.205], [8.364, 8.834, 10.023], [4.159, 5.885, 7.731], [8.142, 3.76, 7.609], [2.794, 3.078, 8.979], [9.402, 4.255, 13.515], [2.748, 4.471, 11.612], [10.026, 9.437, 17.377], [8.94, 2.442, 7.009], [2.239, 0.499, 6.294], [9.228, 8.556, 6.951], [8.087, 7.658, 6.182], [5.133, 6.892, 8.574], [8.111, 5.044, 6.584], [3.501, 2.99, 6.146], [4.367, 2.756, 9.179], [4.866, 2.257, 6.636], [0.008, 2.16, 11.249], [2.849, 6.98, 5.788], [6.743, 4.837, 10.715], [3.508, 9.333, 8.469], [3.264, 0.193, 7.575], [6.653, 6.576, 8.126], [2.259, 8.384, 8.006], [7.001, 8.162, 10.625], [2.437, 3.222, 12.52], [2.471, 4.283, 10.001], [4.244, 10.204, 11.412], [0.204, 7.961, 6.494], [1.828, 5.762, 12.007], [7.478, 2.364, 10.781], [6.092, 6.65, 12.494], [4.817, 8.864, 12.174], [2.088, 6.536, 14.503], [8.663, 4.085, 9.12], [6.857, 0.988, 10.266], [3.55, 9.789, 10.02], [8.945, 4.208, 11.953], [5.52, 5.677, 11.309], [1.907, 1.773, 9.445], [10.442, 3.095, 14.125], [9.102, 10.183, 6.699], [2.8, 1.732, 5.363], [9.939, 0.973, 8.928], [10.308, 8.031, 24.21], [4.747, 10.351, 20.711], [5.175, 2.624, 21.05], [6.808, 2.784, 24.213], [1.661, 5.272, 20.934], [1.561, 4.077, 24.584], [3.308, 1.308, 22.823], [6.412, 9.495, 15.799], [10.306, 9.283, 22.627], [3.308, 2.782, 24.211], [3.659, 2.934, 17.19], [9.97, 9.239, 20.625], [10.187, 10.42, 18.744], [8.58, 6.626, 19.049], [8.558, 1.638, 24.637], [3.308, 6.559, 22.825], [6.809, 6.558, 22.824], [8.556, 9.327, 24.585], [8.558, 5.446, 23.112], [8.735, 0.141, 21.025], [10.309, 6.561, 22.821], [1.557, 1.636, 24.635], [1.378, 1.295, 19.426], [4.602, 9.404, 17.73], [2.063, 3.741, 16.078], [10.465, 4.072, 20.524], [3.308, 8.032, 24.212], [5.057, 1.636, 24.636], [1.458, 10.482, 21.001], [5.157, 3.468, 18.512], [10.307, 1.31, 22.824], [6.742, 7.732, 18.113], [6.655, 1.454, 14.389], [5.058, 6.886, 24.637], [2.601, 10.321, 16.795], [6.807, 9.282, 22.628], [10.307, 4.033, 22.63], [4.084, 1.156, 16.185], [5.436, 1.332, 19.576], [8.62, 1.49, 18.204], [6.809, 8.031, 24.212], [2.996, 4.759, 18.687], [10.358, 5.532, 19.028], [5.054, 4.077, 24.585], [8.554, 4.078, 24.587], [3.383, 8.94, 15.394], [6.808, 1.309, 22.825], [7.463, 2.44, 16.759], [8.56, 6.886, 24.637], [5.058, 0.196, 23.112], [1.233, 8.021, 20.271], [3.451, 1.932, 19.182], [3.308, 4.032, 22.627], [3.484, 3.724, 20.481], [6.729, 4.02, 20.489], [1.556, 0.197, 23.109], [8.709, 7.722, 20.586], [5.058, 5.447, 23.112], [5.057, 9.326, 24.585], [8.556, 0.197, 23.112], [6.807, 4.031, 22.629], [5.017, 5.191, 20.812], [3.091, 9.105, 20.45], [1.556, 9.327, 24.583], [1.638, 2.795, 20.734], [8.592, 4.873, 20.936], [3.308, 9.281, 22.627], [10.308, 2.782, 24.213], [1.768, 6.436, 19.184], [1.557, 5.447, 23.112], [1.556, 6.886, 24.637], [5.3, 3.544, 15.713], [9.58, 7.998, 17.921], [8.014, 4.026, 14.429], [2.436, 10.043, 18.758], [1.818, 1.702, 17.427], [5.043, 6.002, 18.476], [0.83, 2.567, 15.77], [7.352, 2.309, 19.607], [9.981, 10.229, 13.171], [6.851, 0.17, 18.427], [1.502, 1.151, 15.065], [7.065, 5.312, 18.922], [4.35, 6.418, 16.282], [6.227, 9.277, 17.494], [8.272, 10.34, 14.505], [8.845, 10.304, 16.668], [9.959, 2.365, 16.738], [6.818, 2.962, 15.297], [4.868, 10.41, 14.368], [10.067, 2.458, 19.349], [3.639, 7.374, 19.581], [1.314, 1.525, 12.842], [2.972, 7.229, 15.832], [0.819, 9.452, 16.466], [2.025, 7.14, 17.228]]}, "structure_after_r2SCAN": {"cell_angstrom": [10.5, 10.5, 30.0], "elements": "O O Si O O O O O O O Si O O O Si Si O O Si Si O O Si Si O O Si O Si Si O Si Si Si Si Si O Si Si O Si O Si O O O O O Si O O O O O O Si O O O O O O O Si O O Si O O O O O Hf O O Hf O O O O O Hf Hf Hf O Hf O O O O Hf O O O Hf O O Hf Hf O O O O O O O Hf O O O Hf Hf Hf O O O O O O O O Hf O O O Hf Hf Hf O Hf O Hf O O Hf O O O O Hf Hf Hf O O O O O O Dy V O O O O O O V Dy O O V Dy O O Dy V O O", "tags": "010111010010110100001001011111000111000000000101000011110111110111111000211212212211112222212211112211211212211121122121221121121222211211221221111111111111111111111111", "positions_angstrom": [[8.918, 8.432, 8.542], [3.422, 0.393, 12.538], [9.775, 1.052, 7.308], [8.038, 10.408, 10.238], [9.552, 8.459, 11.054], [5.626, 0.612, 11.218], [4.837, 8.443, 8.14], [10.316, 5.844, 13.577], [6.283, 1.078, 8.756], [0.777, 1.049, 6.721], [6.397, 8.238, 12.097], [5.702, 6.305, 5.711], [0.95, 10.293, 10.875], [4.899, 6.623, 10.13], [7.134, 6.383, 6.584], [0.148, 9.27, 11.903], [3.78, 4.45, 5.456], [2.109, 9.531, 5.596], [1.842, 8.138, 6.437], [5.511, 2.351, 8.11], [7.178, 9.209, 13.102], [2.535, 3.349, 7.41], [4.111, 5.93, 6.107], [8.067, 3.895, 10.63], [6.579, 3.515, 7.887], [1.038, 8.116, 12.603], [0.522, 1.228, 10.074], [4.367, 4.841, 11.88], [1.206, 6.582, 13.098], [8.386, 8.846, 10.015], [4.159, 5.885, 7.731], [8.142, 3.76, 7.609], [2.794, 3.078, 8.979], [9.534, 4.405, 13.397], [2.81, 4.489, 11.554], [10.224, 9.672, 17.078], [8.94, 2.442, 7.009], [2.239, 0.499, 6.294], [9.228, 8.556, 6.951], [8.087, 7.658, 6.182], [5.133, 6.892, 8.574], [8.111, 5.044, 6.584], [3.501, 2.99, 6.146], [4.367, 2.756, 9.179], [4.866, 2.257, 6.636], [-0.008, 2.143, 11.232], [2.849, 6.98, 5.788], [6.76, 4.833, 10.723], [3.508, 9.333, 8.469], [3.264, 0.193, 7.575], [6.653, 6.576, 8.126], [2.259, 8.384, 8.006], [7.03, 8.156, 10.58], [2.532, 3.212, 12.423], [2.507, 4.321, 9.95], [4.277, 10.193, 11.374], [0.204, 7.961, 6.494], [1.87, 5.762, 11.907], [7.512, 2.376, 10.803], [6.17, 6.684, 12.483], [4.874, 8.875, 12.134], [2.283, 6.659, 14.331], [8.663, 4.085, 9.12], [6.88, 1.01, 10.262], [3.562, 9.788, 10.005], [9.052, 4.306, 11.852], [5.566, 5.712, 11.312], [1.914, 1.791, 9.445], [10.556, 3.232, 13.957], [9.102, 10.183, 6.699], [2.8, 1.732, 5.363], [9.939, 0.973, 8.928], [10.516, 8.29, 23.888], [4.95, 10.623, 20.42], [5.381, 2.89, 20.731], [7.016, 3.042, 23.891], [1.877, 5.531, 20.629], [1.769, 4.336, 24.262], [3.516, 1.567, 22.501], [6.588, 9.746, 15.584], [10.514, 9.542, 22.305], [3.516, 3.041, 23.888], [3.846, 3.215, 16.914], [10.17, 9.472, 20.307], [10.41, 10.651, 18.444], [8.8, 6.846, 18.735], [8.766, 1.897, 24.315], [3.516, 6.818, 22.503], [7.017, 6.817, 22.502], [8.764, 9.586, 24.263], [8.766, 5.705, 22.79], [8.946, 0.389, 20.684], [10.517, 6.82, 22.499], [1.765, 1.895, 24.313], [1.574, 1.556, 19.159], [4.783, 9.657, 17.5], [2.216, 3.995, 15.803], [10.672, 4.33, 20.218], [3.516, 8.291, 23.89], [5.266, 1.895, 24.314], [1.666, 10.733, 20.701], [5.364, 3.742, 18.178], [10.515, 1.568, 22.502], [6.92, 7.965, 17.857], [6.831, 1.677, 14.099], [5.267, 7.145, 24.315], [2.773, 10.567, 16.526], [7.015, 9.541, 22.306], [10.515, 4.292, 22.308], [4.256, 1.392, 15.896], [5.628, 1.59, 19.275], [8.827, 1.706, 17.984], [7.017, 8.29, 23.89], [3.203, 5.009, 18.377], [10.589, 5.773, 18.714], [5.262, 4.336, 24.263], [8.762, 4.337, 24.265], [3.597, 9.157, 15.154], [7.016, 1.568, 22.503], [7.593, 2.577, 16.512], [8.768, 7.145, 24.315], [5.266, 0.455, 22.79], [1.446, 8.288, 19.95], [3.664, 2.202, 18.883], [3.516, 4.291, 22.305], [3.692, 3.981, 20.182], [6.945, 4.277, 20.177], [1.765, 0.455, 22.787], [8.931, 7.939, 20.268], [5.266, 5.705, 22.79], [5.265, 9.585, 24.263], [8.764, 0.456, 22.79], [7.016, 4.29, 22.307], [5.232, 5.446, 20.481], [3.308, 9.36, 20.146], [1.764, 9.586, 24.261], [1.854, 3.065, 20.436], [8.806, 5.14, 20.612], [3.516, 9.54, 22.305], [10.516, 3.041, 23.891], [1.985, 6.69, 18.904], [1.765, 5.706, 22.79], [1.765, 7.145, 24.315], [5.45, 3.754, 15.429], [9.749, 8.238, 17.603], [8.152, 4.266, 14.311], [2.638, 10.322, 18.478], [2.006, 1.982, 17.176], [5.261, 6.249, 18.207], [0.987, 2.808, 15.591], [7.542, 2.57, 19.301], [10.129, 10.252, 13.078], [7.065, 0.377, 18.192], [1.612, 1.345, 14.921], [7.287, 5.537, 18.598], [4.579, 6.644, 16.023], [6.408, 9.51, 17.272], [8.376, 10.527, 14.295], [9.056, 10.573, 16.393], [10.12, 2.71, 16.583], [6.967, 3.147, 15.07], [5.052, 10.663, 14.169], [10.256, 2.676, 19.13], [3.847, 7.617, 19.314], [1.408, 1.519, 12.742], [3.204, 7.457, 15.576], [1.03, 9.655, 16.191], [2.27, 7.435, 16.97]]}, "notes_on_the_results": {"known_limit": "Where our DFT code holds a lanthanide's 4f shell in the core, it uses pslibrary's PAW files with an added f projector. That projector was set by agreement with VASP, so a repeat in VASP isn't wholly independent. "}, "run_times": ["melt and quench of 2 cells with the learned potential PET-MAD, 64 runs (168 atoms): 2,543 to 5,725 s each on 4 vCPUs (AMD EPYC, Intel Xeon).", "r²SCAN relaxation in our DFT code, 128 runs (168 atoms): 115 to 1,198 s each on 16 vCPUs (AMD EPYC, Intel Xeon).", "HSE06 single point in our DFT code, 4 runs (168 atoms): 693 to 1,513 s each on 16 vCPUs (AMD EPYC, Intel Xeon)."]}